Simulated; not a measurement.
{"formula": "CdSc2S4", "space_group": "Fd-3m", "property": "Seebeck coefficient against doping and temperature", "of": {"carriers": "holes"}, "method": {"name": "Boltzmann equation at a constant relaxation time, on r²SCAN's bands with spin–orbit coupling", "program": "The DFT code and BoltzTraP2 26.3.1", "known_error": "In our only tests with gaps over 1 eV in r²SCAN, on three oxides and TiCoSb, whose gaps reach 2.2 eV, it fell short of all 14 measured coefficients, typically by a third."}, "notes": ["BoltzTraP2 interpolated the bands from 46 k-points that symmetry leaves distinct, and misses further points near the edges by about 1 meV.", "Each mass is that of one parabolic band with as many holes and the same conductivity or Seebeck coefficient.", "While one sign of carrier conducts, the coefficient depends on how the relaxation time changes with energy, and not on its length. The second set of values has scattering in proportion to the density of states, which in doped crystals missed measurements by more, nearly always falling short, and sometimes had the wrong sign.", "Doping only moves the Fermi level in the static crystal's bands, which is crude at 10²¹ per cm³. Phonon drag and polarons are left out, and whether the crystal can be so doped or so heated isn't calculated.", "The remaining notes are on the crystal's structure and ground state.", "The gap in r²SCAN is typically 20 to 30% too narrow, by our tests."], "caution": "Some of these results are doubtful; see the notes after them.", "values": {"net_doping_per_cm3": [1e+18, 1e+19, 1e+20, 1e+21], "seebeck_coefficient_microvolt_per_K": {"300 K": [563, 367, 188, 65], "600 K": [673, 476, 283, 116], "900 K": [727, 531, 334, 151]}, "seebeck_coefficient_with_scattering_by_density_of_states_microvolt_per_K": {"300 K": [489, 295, 127, 39], "600 K": [602, 404, 217, 73], "900 K": [642, 465, 272, 104]}, "conductivity_over_relaxation_time_1e18_per_ohm_m_s": {"300 K": [0.028, 0.28, 2.7, 27], "600 K": [0.027, 0.27, 2.7, 26], "900 K": [0.026, 0.26, 2.6, 25]}, "undoped_seebeck_coefficient_microvolt_per_K": {"900 K": -315}, "undoped_seebeck_coefficient_with_scattering_by_density_of_states_microvolt_per_K": {"900 K": -728}, "undoped_conductivity_over_relaxation_time_1e18_per_ohm_m_s": {"900 K": 0.0017}, "undoped_carriers_of_each_sign_per_cm3": {"900 K": 1.8e+16}, "fermi_level_below_the_valence_band_top_eV": {"300 K": [-0.1, -0.04, 0.03, 0.19], "600 K": [-0.26, -0.14, -0.02, 0.17], "900 K": [-0.45, -0.27, -0.09, 0.15]}, "conductivity_mass_in_electron_masses": {"300 K": [1.0, 1.0, 1.0, 1.0], "600 K": [1.0, 1.0, 1.0, 1.1], "900 K": [1.1, 1.1, 1.1, 1.1]}, "seebeck_mass_in_electron_masses": {"300 K": [1.7, 1.7, 1.9, 2.2], "600 K": [2.0, 2.0, 2.1, 2.2], "900 K": [2.1, 2.1, 2.1, 2.1]}, "highest_power_factor_over_relaxation_time_1e10_W_per_m_K2_s": {"300 K": 13, "600 K": 36, "900 K": 58}, "doping_at_that_power_factor_per_cm3": {"300 K": 5e+20, "600 K": 8e+20, "900 K": 1e+21}, "seebeck_coefficient_at_that_power_factor_microvolt_per_K": {"300 K": 96, "600 K": 131, "900 K": 154}, "with_a_coefficient_of_at_least_100_microvolt_per_K": {"highest_power_factor_over_relaxation_time_1e10_W_per_m_K2_s": {"300 K": 13}, "doping_at_that_power_factor_per_cm3": {"300 K": 4e+20}, "seebeck_coefficient_at_that_power_factor_microvolt_per_K": {"300 K": 102}}, "gap_of_these_bands_eV": 1.33}, "structure": {"origin_choice": 2, "cell": {"a": 10.774}, "sites": [["Cd", "8a", 0.125, 0.125, 0.125], ["Sc", "16d", 0.5, 0.5, 0.5], ["S", "32e", 0.2603, 0.2603, 0.2603]], "relaxed_in": "r²SCAN", "starting_structure": "a calculated one from the Materials Project"}, "ground_state": {"method": "r²SCAN", "program": "dft", "energy_above_hull_meV_per_atom": 0, "magnetic_order": "none"}, "notes_on_the_results": {"notes": ["The bands have a gap of 1.33 eV, against a gap of 1.36 eV without spin–orbit coupling.", "Within 0.3 eV of their top, the valence bands have maxima at Γ (one valley, shared by 2 bands) and at Γ (one valley, 0.09 eV lower).", "At 900 K and light doping, the undoped crystal's own electrons and holes shrink the second set's values, which then hang on the gap.", "The undoped values hang on the gap, and the coefficient above all on the assumption that electrons and holes have the same relaxation time. At 900 K they hold only for a perfect crystal, since a real one's defects can outnumber so few carriers. At 300 and 600 K the gap is too wide for the sums to give them.", "The highest power factor is sought among the dopings of 10¹⁷ to 10²¹ per cm³ that give the coefficient the carriers' own sign, and leave the Fermi level within 0.5 eV of the gap. At 300 K its coefficient is under 100 μV/K in size, so the carriers' own conduction of heat would leave a poor thermoelectric."]}, "run_times": {"this_property": ["r²SCAN+SOC single point with band energies, 3 runs (14 atoms, 3×3×3 k-mesh): from 8 s (bands at 18 k-points) to 15 s (bands at 42 k-points) on 16 vCPUs, summing to 37 s.", "BoltzTraP2, band interpolation and Boltzmann transport (14 atoms, 9 bands, 46 irreducible k-points): 6 s on 4 vCPUs (AMD EPYC).", "BoltzTraP2, band interpolation and search for valleys (14 atoms, 9 bands, 46 irreducible k-points): 2 s on 4 vCPUs (AMD EPYC).", "Together these used 10 vCPU-minutes."]}}